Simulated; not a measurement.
{"material": "amorphous C₈₀B₁₅Si₅ at 2.995 g/cm³", "nominal_atomic_percent": {"B": 15.0, "C": 80.0, "Si": 5.0}, "how_its_cells_were_made": "Learned potentials (NEPs) cooled 6 melts of about 100 atoms (starting temperature 4600 to 5100 K) at 11 to 660 K/ps, at the stated density. Of several coolings of each, the amorphous one of lowest energy was annealed by the learned potential PET-MAD. The amorphous ones were 6 from NEP89. VASP, in r²SCAN+rVV10 without spin, then relaxed each glass's atoms at 0 K. Springs hindered gas molecules from forming while it was hot. The density is an input. So fast a quench leaves far more dangling bonds than a real film has, and the composition may really crystallise or unmix.", "cell": "Number 3 of 6. One cell's values scatter about the glass's.", "atoms_in_the_cell": {"B": 16, "C": 82, "Si": 5}, "structure": {"method": "A learned potential's quench, last relaxed in r²SCAN+rVV10 by our DFT code.", "cubic_cell_side_angstrom": 8.962, "positions_angstrom": {"B": [[7.33, 0.29, 5.33], [5.24, 0.09, 3.62], [0.09, 8.93, 7.15], [0.65, 1.51, 6.02], [1.59, 6.14, 3.37], [1.96, 3.32, 5.29], [6.19, 2.51, 8.09], [0.47, 3.53, 2.44], [6.85, 3.57, 1.29], [5.34, 1.57, 5.41], [8.49, 5.25, 2.3], [3.48, 1.41, 1.53], [7.18, 7.13, 7.91], [7.35, 2.8, 6.35], [5.85, 6.37, 6.23], [6.08, 6.45, 2.78]], "C": [[1.78, 8.48, 2.48], [3.19, 8.82, 1.9], [0.68, 6.69, 5.59], [2.62, 2.8, 6.48], [4.55, 3.92, 4.13], [1.08, 2.31, 4.59], [8.76, 2.55, 6.86], [4.4, 5.44, 0.77], [5.42, 8.87, 8.21], [4.59, 4.2, 0.31], [2.49, 8.63, 8.33], [4.48, 1.37, 4.17], [7.2, 6.31, 5.4], [4.95, 1.42, 8.09], [6.88, 8.53, 8.47], [8.35, 4.05, 1.32], [0.71, 1.31, 1.22], [6.0, 3.84, 0.06], [1.99, 1.55, 3.66], [3.45, 5.92, 1.8], [2.39, 1.22, 8.32], [1.26, 8.06, 7.66], [3.16, 8.02, 0.62], [2.43, 6.74, 0.99], [3.7, 1.84, 8.91], [3.16, 8.31, 4.34], [7.93, 8.86, 1.61], [3.15, 3.83, 7.33], [4.34, 6.74, 2.86], [0.08, 2.76, 8.29], [6.81, 1.71, 5.41], [1.31, 2.17, 0.18], [5.28, 6.51, 0.22], [3.1, 6.73, 6.56], [7.78, 1.98, 8.02], [6.94, 8.09, 0.96], [1.66, 5.92, 0.01], [4.1, 8.21, 2.99], [8.32, 6.4, 6.16], [4.29, 2.62, 3.38], [3.18, 5.09, 6.51], [1.63, 6.98, 6.68], [3.82, 7.24, 5.21], [8.43, 0.09, 2.94], [1.86, 7.81, 3.85], [8.47, 6.27, 7.68], [8.05, 4.98, 8.11], [4.51, 1.13, 6.61], [8.84, 0.03, 5.63], [3.67, 7.84, 7.51], [2.37, 4.77, 5.17], [0.98, 0.74, 2.62], [8.94, 4.13, 8.82], [1.35, 4.63, 0.08], [1.08, 5.51, 4.76], [0.14, 6.67, 2.44], [8.46, 7.63, 3.54], [3.11, 0.86, 4.6], [2.1, 3.64, 2.17], [6.24, 8.29, 4.62], [3.39, 4.91, 4.03], [2.11, 3.5, 0.63], [4.45, 7.74, 8.82], [2.63, 5.02, 2.71], [8.93, 2.83, 3.73], [6.65, 4.77, 7.98], [6.23, 7.0, 1.34], [6.03, 6.12, 7.87], [2.89, 2.41, 2.69], [3.16, 1.3, 6.06], [4.79, 8.61, 6.82], [0.91, 6.67, 8.0], [3.46, 3.36, 8.83], [8.63, 0.59, 0.67], [7.05, 7.1, 4.04], [8.06, 0.54, 8.27], [0.53, 7.89, 4.69], [2.05, 1.48, 6.9], [4.0, 6.22, 4.16], [5.21, 7.72, 5.7], [6.27, 3.72, 6.89], [1.28, 7.26, 1.85]], "Si": [[6.19, 4.48, 3.25], [4.98, 4.5, 5.87], [5.81, 2.12, 2.25], [7.53, 1.68, 3.67], [8.41, 4.55, 4.22]]}}, "density": {"method": "It's an input.", "g_per_cm3": 3.0}, "pressure": {"method": "The static pressure at that density, in r²SCAN+rVV10 by our DFT code.", "known_error": "It was within 1.5 GPa of VASP's in 19 films. It depends on the quench, and isn't a prediction of a deposited film's stress.", "caution": "Some of these results are doubtful; see the notes after them.", "gpa": 10.7, "notes_on_the_results": {"caution": ["At this density the quenched network is strongly compressed, so the values below aren't those of a film that is free of stress."]}}, "thermal_conductivity": {"method": "Calculated by the harmonic theory of Allen and Feldman, in r²SCAN+rVV10 without spin, by our plane-wave PAW DFT code. That relaxed the cell's atoms again at its volume, to 0.003 eV/Å, and found its force constants by perturbation theory, at 500 eV and the k-point (¼, ¼, ¼). They were interpolated to 4×4×4 wavevectors. The long-ranged forces of the Born charges are left out in this cell, where the filled and empty levels at that k-point, which may be a defect's, lie within 0.5 eV, and the levels there are smeared by 0.05 eV. A mode's diffusivity sums its couplings to the others by the heat flux, and we gave that sum's delta function a Gaussian's standard deviation of 2.7 meV, which is four spacings of the lower half of the modes. The modes have Bose–Einstein statistics, and the structure is frozen at every temperature. Anharmonicity, the long free paths of sound waves, any electrons' heat and a film's interfaces are left out.", "known_error": "It failed its check, and can read far too low. For 17 films of silicon nitride, silicon and carbon at room temperature, it gave a median 0.7 of the measured value, and 0.4 to 1.0 for eight in ten. It told them apart no better than one constant does. Hydrogenated silicon came out at a third of the measured value, and a bulk diamond-like carbon at under a tenth. Three carbon films read 0.8 to 1.5 at room temperature, and 0.4 to 0.9 at 100 K.", "cautions": ["Some of these results are doubtful; see the notes after them."], "at_300_k_w_per_m_k": 1.83, "along_x_y_and_z_at_300_k_w_per_m_k": [1.87, 1.86, 1.75], "by_temperature_w_per_m_k": {"100 K": 0.402, "150 K": 0.776, "200 K": 1.17, "250 K": 1.52, "300 K": 1.83, "400 K": 2.28, "500 K": 2.58, "600 K": 2.78}, "notes_on_the_results": {"cautions": ["In this cell, halving or doubling the Gaussian changes the value at 100 K by 31%."]}}, "run_times": ["r²SCAN+rVV10 relaxation, perturbation theory and Allen–Feldman sums in our DFT code (103 atoms): 362 s on 16 vCPUs (AMD EPYC)."]}